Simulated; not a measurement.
{"formula": "Al2GeO5", "space_group": "Pnnm", "property": "refractive index and optical absorption", "method": {"name": "r²SCAN by independent particles, moved to HSE06's gap, without excitons, local fields, phonons or spin–orbit coupling", "program": "dft", "known_error": "In our tests on 54 crystals with direct gaps over 1.2 eV, it missed the refractive index measured below the gap by 3% on average, while Abbe numbers were about a quarter too high, and absorption near the edge was often only half the measured."}, "notes": ["The remaining notes are on the crystal's structure and ground state.", "The gap in r²SCAN is typically 20 to 30% too narrow, by our tests."], "caution": "The crystal's structure or ground state is in some doubt; see the notes after the results.", "structure": {"cell": {"a": 7.933, "b": 8.048, "c": 5.664}, "sites": [["Al", "4e", 0, 0, 0.2431], ["Al", "4g", 0.1287, 0.3622, 0], ["Ge", "4g", 0.2461, 0.7531, 0], ["O", "4g", 0.0717, 0.1387, 0], ["O", "4g", 0.0973, 0.5969, 0], ["O", "4g", 0.4328, 0.6359, 0], ["O", "8h", 0.2281, 0.8775, 0.2512]], "relaxed_in": "r²SCAN", "starting_structure": "a calculated one from the Alexandria database"}, "values": {"refractive_index_at_long_wavelengths": 1.65, "electronic_permittivity": 2.74, "refractive_index_at_589_nm": 1.67, "refractive_index_at_589_nm_by_polarisation": {"along a": 1.67, "along b": 1.67, "along c": 1.66}, "birefringence_at_long_wavelengths": 0.011, "birefringence_at_589_nm": 0.012, "abbe_number": 68, "onset_of_direct_absorption_at_1_per_μm_eV": 6.26, "onset_above_band_gap_eV": 0.56, "onset_of_direct_absorption_at_10_per_μm_eV": 7.21, "direct_absorption_at_589_nm_per_μm": 0, "efficiency_of_an_ideal_solar_cell_0.5_μm_thick_by_direct_absorption_percent": 0.0}, "ground_state": {"method": "r²SCAN", "program": "dft", "energy_above_hull_meV_per_atom": 22, "magnetic_order": "none"}, "notes_on_the_results": {"notes": ["Every transition is moved up by 1.18 eV, which makes the least direct gap 5.70 eV, as in HSE06. That is also its band gap.", "The transition across r²SCAN's least direct gap, at Γ, is forbidden or nearly so: its Kane energy 2|p|²/m is under 0.01 eV. The first transition at that point whose mean Kane energy is 1 eV or more lies 0.35 eV higher.", "Direct absorption that is under 1 per μm, but can still matter in a thick piece, begins at the least direct gap of 5.70 eV.", "Some polarisation reaches 1 per μm at 6.08 eV, and at 6.76 eV all of them do, a spread of 0.68 eV. By axis, it is first reached at 6.08 eV along a, 6.30 eV along b and 6.76 eV along c.", "Up to 13 eV, the mean ε₂, smoothed, has a peak of 1.6 at 9.2 eV.", "The onsets share the error of HSE06's gap. In our tests on crystals other than halides to which it gave 4 to 6 eV, HSE06 missed 14 measured band gaps by 0.4 eV on average, nearly always too narrow, and 28 edges of absorption by as much, either way.", "The remaining notes are on the crystal's structure and ground state.", "The crystal lies 22 meV per atom above another structure of this formula, one built by analogy with a form of Al₂SiO₅, in space group P-1."]}, "run_times": {"this_property": ["HSE06 single point (32 atoms, 16 k-points): 39 s on 16 vCPUs (AMD EPYC).", "r²SCAN single point with independent-particle optics, 2 runs (32 atoms, 48 k-points): 18 s (1 k-point for the optics, 55 empty bands) and 9.4 min (84 empty bands) on 4 vCPUs.", "Together these used 49 vCPU-minutes."]}}